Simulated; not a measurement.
{"formula": "Ag2CuP4O12", "space_group": "C2/c", "property": "infrared spectrum", "method": {"name": "r²SCAN, from the harmonic vibrations at Γ and the Born charges, with those charges from Berry phases, and with the electronic permittivity in HSE06", "program": "dft", "known_error": "In our tests of r²SCAN on 200 measured infrared and Raman lines of 41 crystals, half of the frequencies were within 1.6% and nine in ten within 7%, soft ones worst, but no intensity was compared with a measurement; none of those tests was on a magnet."}, "notes": ["In our tests HSE06's electronic permittivity was 5% below the measured one in MnO, and 7 to 25% below PBEsol+U's in four oxides.", "By symmetry, the optical modes are 27Ag + 30Bg, seen in Raman spectra alone; and 26Au + 28Bu, seen in infrared spectra alone.", "Only a few kinds of bond are examined in naming a mode's motion, so it may also stretch others.", "The lines are at their harmonic, transverse frequencies. Stability away from Γ wasn't calculated. Intensities are areas, averaged over directions and for a mole of the formula as it's written. A relative one has the largest as 100, and is null where symmetry forbids the line. Brackets give the direction of the field that is absorbed. Only the main shares of the kinetic energy are given.", "The remaining notes are on the crystal's structure and ground state.", "r²SCAN can choose the wrong magnetic order, or give one to a crystal that really has none."], "caution": "The crystal's structure or ground state is in some doubt; see the notes after the results.", "values": {"infrared_active_lines": 54, "strongest_line_cm-1": 891, "its_intensity_km_per_mol": 2731, "total_intensity_km_per_mol": 13597, "highest_polar_longitudinal_frequency_cm-1": 1310, "lines": [{"frequency_cm-1": 29, "symmetry": "Bg", "relative_intensity": null, "raman_active": true, "kinetic_energy": "Ag 83%"}, {"frequency_cm-1": 31, "symmetry": "Ag", "relative_intensity": null, "raman_active": true, "kinetic_energy": "Ag 93%"}, {"frequency_cm-1": 33, "symmetry": "Bu (⊥ b)", "relative_intensity": 0, "raman_active": false, "kinetic_energy": "Ag 95%"}, {"frequency_cm-1": 40, "symmetry": "Au (∥ b)", "relative_intensity": 1, "raman_active": false, "kinetic_energy": "Ag 70%, O 16%"}, {"frequency_cm-1": 41, "symmetry": "Bu (⊥ b)", "relative_intensity": 0, "raman_active": false, "kinetic_energy": "O 62%, Ag 18%, Cu 15%"}, {"frequency_cm-1": 42, "symmetry": "Bg", "relative_intensity": null, "raman_active": true, "kinetic_energy": "Ag 71%, O 22%"}, {"frequency_cm-1": 51, "symmetry": "Bg", "relative_intensity": null, "raman_active": true, "kinetic_energy": "O 53%, P 19%, Ag 18%"}, {"frequency_cm-1": 61, "symmetry": "Ag", "relative_intensity": null, "raman_active": true, "kinetic_energy": "Ag 80%"}, {"frequency_cm-1": 66, "symmetry": "Ag", "relative_intensity": null, "raman_active": true, "kinetic_energy": "O 43%, P 26%, Ag 16%"}, {"frequency_cm-1": 71, "symmetry": "Au (∥ b)", "relative_intensity": 0, "raman_active": false, "kinetic_energy": "Ag 90%"}, {"frequency_cm-1": 71, "symmetry": "Bu (⊥ b)", "relative_intensity": 0, "raman_active": false, "kinetic_energy": "O 60%, Cu 20%"}, {"frequency_cm-1": 71, "symmetry": "Bg", "relative_intensity": null, "raman_active": true, "kinetic_energy": "Ag 37%, O 33%, Cu 21%"}, {"frequency_cm-1": 84, "symmetry": "Bg", "relative_intensity": null, "raman_active": true, "kinetic_energy": "O 37%, Cu 33%, Ag 20%"}, {"frequency_cm-1": 90, "symmetry": "Au (∥ b)", "relative_intensity": 0, "raman_active": false, "kinetic_energy": "Ag 47%, O 44%"}, {"frequency_cm-1": 92, "symmetry": "Bg", "relative_intensity": null, "raman_active": true, "kinetic_energy": "O 51%, Cu 34%"}, {"frequency_cm-1": 100, "symmetry": "Ag", "relative_intensity": null, "raman_active": true, "kinetic_energy": "Ag 71%, O 17%"}, {"frequency_cm-1": 101, "symmetry": "Bu (⊥ b)", "relative_intensity": 5, "raman_active": false, "kinetic_energy": "O 44%, Ag 34%"}, {"frequency_cm-1": 109, "symmetry": "Au (∥ b)", "relative_intensity": 0, "raman_active": false, "kinetic_energy": "O 66%, P 24%"}, {"frequency_cm-1": 112, "symmetry": "Bu (⊥ b)", "relative_intensity": 0, "raman_active": false, "kinetic_energy": "Cu 52%, O 26%, Ag 19%"}, {"frequency_cm-1": 129, "symmetry": "Bg", "relative_intensity": null, "raman_active": true, "kinetic_energy": "O 50%, Cu 19%, P 15%"}, {"frequency_cm-1": 130, "symmetry": "Bu (⊥ b)", "relative_intensity": 1, "raman_active": false, "kinetic_energy": "O 68%, P 16%"}, {"frequency_cm-1": 131, "symmetry": "Ag", "relative_intensity": null, "raman_active": true, "kinetic_energy": "O 83%"}, {"frequency_cm-1": 132, "symmetry": "Bg", "relative_intensity": null, "raman_active": true, "kinetic_energy": "O 60%, P 20%, Ag 20%"}, {"frequency_cm-1": 144, "symmetry": "Bg", "relative_intensity": null, "raman_active": true, "kinetic_energy": "O 59%, Cu 16%"}, {"frequency_cm-1": 146, "symmetry": "Au (∥ b)", "relative_intensity": 0, "raman_active": false, "kinetic_energy": "O 61%, Ag 27%"}, {"frequency_cm-1": 149, "symmetry": "Bu (⊥ b)", "relative_intensity": 0, "raman_active": false, "kinetic_energy": "O 65%, P 24%"}, {"frequency_cm-1": 150, "symmetry": "Ag", "relative_intensity": null, "raman_active": true, "kinetic_energy": "O 52%, Ag 32%, P 16%"}, {"frequency_cm-1": 154, "symmetry": "Bu (⊥ b)", "relative_intensity": 2, "raman_active": false, "kinetic_energy": "O 46%, Ag 36%, P 17%"}, {"frequency_cm-1": 163, "symmetry": "Au (∥ b)", "relative_intensity": 0, "raman_active": false, "kinetic_energy": "O 77%"}, {"frequency_cm-1": 165, "symmetry": "Bg", "relative_intensity": null, "raman_active": true, "kinetic_energy": "O 67%, Ag 19%"}, {"frequency_cm-1": 182, "symmetry": "Ag", "relative_intensity": null, "raman_active": true, "kinetic_energy": "O 81%, P 17%"}, {"frequency_cm-1": 183, "symmetry": "Bg", "relative_intensity": null, "raman_active": true, "kinetic_energy": "O 72%, P 20%"}, {"frequency_cm-1": 201, "symmetry": "Bu (⊥ b)", "relative_intensity": 0, "raman_active": false, "kinetic_energy": "O 80%"}, {"frequency_cm-1": 208, "symmetry": "Au (∥ b)", "relative_intensity": 0, "raman_active": false, "kinetic_energy": "O 76%"}, {"frequency_cm-1": 218, "symmetry": "Ag", "relative_intensity": null, "raman_active": true, "kinetic_energy": "O 65%, Cu 24%"}, {"frequency_cm-1": 225, "symmetry": "Au (∥ b)", "relative_intensity": 1, "raman_active": false, "kinetic_energy": "O 64%, Cu 22%"}, {"frequency_cm-1": 235, "symmetry": "Ag", "relative_intensity": null, "raman_active": true, "kinetic_energy": "O 74%, Cu 17%"}, {"frequency_cm-1": 271, "symmetry": "Bu (⊥ b)", "relative_intensity": 0, "raman_active": false, "kinetic_energy": "O 81%"}, {"frequency_cm-1": 271, "symmetry": "Bg", "relative_intensity": null, "raman_active": true, "kinetic_energy": "O 77%"}, {"frequency_cm-1": 275, "symmetry": "Bu (⊥ b)", "relative_intensity": 0, "raman_active": false, "kinetic_energy": "O 47%, Cu 32%, P 21%"}, {"frequency_cm-1": 276, "symmetry": "Bg", "relative_intensity": null, "raman_active": true, "kinetic_energy": "O 51%, Cu 26%, P 22%"}, {"frequency_cm-1": 282, "symmetry": "Ag", "relative_intensity": null, "raman_active": true, "kinetic_energy": "O 81%, Cu 17%"}, {"frequency_cm-1": 289, "symmetry": "Au (∥ b)", "relative_intensity": 9, "raman_active": false, "kinetic_energy": "O 66%, Cu 31%"}, {"frequency_cm-1": 307, "symmetry": "Bu (⊥ b)", "relative_intensity": 0, "raman_active": false, "kinetic_energy": "O 93%"}, {"frequency_cm-1": 318, "symmetry": "Au (∥ b)", "relative_intensity": 0, "raman_active": false, "kinetic_energy": "O 86%"}, {"frequency_cm-1": 321, "symmetry": "Bg", "relative_intensity": null, "raman_active": true, "kinetic_energy": "O 92%"}, {"frequency_cm-1": 323, "symmetry": "Ag", "relative_intensity": null, "raman_active": true, "kinetic_energy": "O 91%"}, {"frequency_cm-1": 342, "symmetry": "Au (∥ b)", "relative_intensity": 1, "raman_active": false, "kinetic_energy": "O 93%"}, {"frequency_cm-1": 344, "symmetry": "Ag", "relative_intensity": null, "raman_active": true, "kinetic_energy": "O 79%"}, {"frequency_cm-1": 347, "symmetry": "Ag", "relative_intensity": null, "raman_active": true, "kinetic_energy": "O 90%"}, {"frequency_cm-1": 354, "symmetry": "Au (∥ b)", "relative_intensity": 1, "raman_active": false, "kinetic_energy": "O 89%"}, {"frequency_cm-1": 373, "symmetry": "Bg", "relative_intensity": null, "raman_active": true, "kinetic_energy": "O 86%"}, {"frequency_cm-1": 376, "symmetry": "Bu (⊥ b)", "relative_intensity": 1, "raman_active": false, "kinetic_energy": "O 85%"}, {"frequency_cm-1": 382, "symmetry": "Bg", "relative_intensity": null, "raman_active": true, "kinetic_energy": "O 87%"}, {"frequency_cm-1": 383, "symmetry": "Au (∥ b)", "relative_intensity": 0, "raman_active": false, "kinetic_energy": "O 75%, P 18%"}, {"frequency_cm-1": 384, "symmetry": "Bu (⊥ b)", "relative_intensity": 2, "raman_active": false, "kinetic_energy": "O 87%"}, {"frequency_cm-1": 389, "symmetry": "Ag", "relative_intensity": null, "raman_active": true, "kinetic_energy": "O 81%, P 15%"}, {"frequency_cm-1": 396, "symmetry": "Bg", "relative_intensity": null, "raman_active": true, "kinetic_energy": "O 80%, P 15%"}, {"frequency_cm-1": 398, "symmetry": "Bu (⊥ b)", "relative_intensity": 0, "raman_active": false, "kinetic_energy": "O 80%, P 15%"}, {"frequency_cm-1": 423, "symmetry": "Bg", "relative_intensity": null, "raman_active": true, "kinetic_energy": "O 76%, P 24%"}, {"frequency_cm-1": 424, "symmetry": "Bu (⊥ b)", "relative_intensity": 0, "raman_active": false, "kinetic_energy": "O 76%, P 23%"}, {"frequency_cm-1": 434, "symmetry": "Ag", "relative_intensity": null, "raman_active": true, "kinetic_energy": "O 68%, P 32%"}, {"frequency_cm-1": 435, "symmetry": "Au (∥ b)", "relative_intensity": 0, "raman_active": false, "kinetic_energy": "O 68%, P 31%"}, {"frequency_cm-1": 453, "symmetry": "Au (∥ b)", "relative_intensity": 2, "raman_active": false, "kinetic_energy": "O 66%, P 32%"}, {"frequency_cm-1": 458, "symmetry": "Ag", "relative_intensity": null, "raman_active": true, "kinetic_energy": "O 66%, P 32%"}, {"frequency_cm-1": 467, "symmetry": "Bu (⊥ b)", "relative_intensity": 53, "raman_active": false, "kinetic_energy": "O 59%, P 41%"}, {"frequency_cm-1": 479, "symmetry": "Bg", "relative_intensity": null, "raman_active": true, "kinetic_energy": "O 61%, P 38%"}, {"frequency_cm-1": 489, "symmetry": "Bu (⊥ b)", "relative_intensity": 8, "raman_active": false, "kinetic_energy": "O 59%, P 40%"}, {"frequency_cm-1": 500, "symmetry": "Bg", "relative_intensity": null, "raman_active": true, "kinetic_energy": "O 62%, P 38%"}, {"frequency_cm-1": 536, "symmetry": "Bu (⊥ b)", "relative_intensity": 15, "raman_active": false, "kinetic_energy": "O 70%, P 27%"}, {"frequency_cm-1": 538, "symmetry": "Au (∥ b)", "relative_intensity": 0, "raman_active": false, "kinetic_energy": "O 87%"}, {"frequency_cm-1": 539, "symmetry": "Ag", "relative_intensity": null, "raman_active": true, "kinetic_energy": "O 80%, P 16%"}, {"frequency_cm-1": 545, "symmetry": "Bg", "relative_intensity": null, "raman_active": true, "kinetic_energy": "O 66%, P 31%"}, {"frequency_cm-1": 550, "symmetry": "Au (∥ b)", "relative_intensity": 3, "raman_active": false, "kinetic_energy": "O 70%, P 29%"}, {"frequency_cm-1": 550, "symmetry": "Ag", "relative_intensity": null, "raman_active": true, "kinetic_energy": "O 81%, P 19%"}, {"frequency_cm-1": 567, "symmetry": "Bu (⊥ b)", "relative_intensity": 5, "raman_active": false, "kinetic_energy": "O 72%, P 23%"}, {"frequency_cm-1": 575, "symmetry": "Bg", "relative_intensity": null, "raman_active": true, "kinetic_energy": "O 76%, P 20%"}, {"frequency_cm-1": 592, "symmetry": "Ag", "relative_intensity": null, "raman_active": true, "kinetic_energy": "O 76%, P 24%"}, {"frequency_cm-1": 592, "symmetry": "Au (∥ b)", "relative_intensity": 1, "raman_active": false, "kinetic_energy": "O 80%, P 20%"}, {"frequency_cm-1": 676, "symmetry": "Ag", "relative_intensity": null, "raman_active": true, "kinetic_energy": "O 63%, P 37%"}, {"frequency_cm-1": 682, "symmetry": "Au (∥ b)", "relative_intensity": 2, "raman_active": false, "kinetic_energy": "O 65%, P 35%"}, {"frequency_cm-1": 703, "symmetry": "Bu (⊥ b)", "relative_intensity": 5, "raman_active": false, "kinetic_energy": "P 52%, O 48%"}, {"frequency_cm-1": 709, "symmetry": "Bg", "relative_intensity": null, "raman_active": true, "kinetic_energy": "P 52%, O 48%"}, {"frequency_cm-1": 732, "symmetry": "Au (∥ b)", "relative_intensity": 5, "raman_active": false, "kinetic_energy": "P 50%, O 50%"}, {"frequency_cm-1": 735, "symmetry": "Ag", "relative_intensity": null, "raman_active": true, "kinetic_energy": "O 51%, P 49%"}, {"frequency_cm-1": 772, "symmetry": "Au (∥ b)", "relative_intensity": 0, "raman_active": false, "kinetic_energy": "P 77%, O 23%", "motion": "stretches P–O"}, {"frequency_cm-1": 776, "symmetry": "Ag", "relative_intensity": null, "raman_active": true, "kinetic_energy": "P 77%, O 23%", "motion": "stretches P–O"}, {"frequency_cm-1": 891, "symmetry": "Bu (⊥ b)", "relative_intensity": 100, "raman_active": false, "kinetic_energy": "O 86%", "motion": "stretches P–O"}, {"frequency_cm-1": 892, "symmetry": "Bg", "relative_intensity": null, "raman_active": true, "kinetic_energy": "O 86%", "motion": "stretches P–O"}, {"frequency_cm-1": 968, "symmetry": "Bu (⊥ b)", "relative_intensity": 4, "raman_active": false, "kinetic_energy": "O 78%, P 22%", "motion": "stretches P–O"}, {"frequency_cm-1": 975, "symmetry": "Bg", "relative_intensity": null, "raman_active": true, "kinetic_energy": "O 79%, P 21%", "motion": "stretches P–O"}, {"frequency_cm-1": 1010, "symmetry": "Au (∥ b)", "relative_intensity": 52, "raman_active": false, "kinetic_energy": "O 76%, P 24%", "motion": "stretches P–O"}, {"frequency_cm-1": 1015, "symmetry": "Ag", "relative_intensity": null, "raman_active": true, "kinetic_energy": "O 74%, P 26%", "motion": "stretches P–O"}, {"frequency_cm-1": 1049, "symmetry": "Bg", "relative_intensity": null, "raman_active": true, "kinetic_energy": "O 81%, P 19%", "motion": "stretches P–O"}, {"frequency_cm-1": 1050, "symmetry": "Bu (⊥ b)", "relative_intensity": 52, "raman_active": false, "kinetic_energy": "O 73%, P 27%", "motion": "stretches P–O"}, {"frequency_cm-1": 1055, "symmetry": "Bu (⊥ b)", "relative_intensity": 1, "raman_active": false, "kinetic_energy": "O 97%", "motion": "stretches P–O"}, {"frequency_cm-1": 1064, "symmetry": "Bg", "relative_intensity": null, "raman_active": true, "kinetic_energy": "O 88%", "motion": "stretches P–O"}, {"frequency_cm-1": 1090, "symmetry": "Bu (⊥ b)", "relative_intensity": 0, "raman_active": false, "kinetic_energy": "O 79%, P 21%", "motion": "stretches P–O"}, {"frequency_cm-1": 1092, "symmetry": "Bg", "relative_intensity": null, "raman_active": true, "kinetic_energy": "O 77%, P 23%", "motion": "stretches P–O"}, {"frequency_cm-1": 1094, "symmetry": "Au (∥ b)", "relative_intensity": 27, "raman_active": false, "kinetic_energy": "O 81%, P 19%", "motion": "stretches P–O"}, {"frequency_cm-1": 1096, "symmetry": "Ag", "relative_intensity": null, "raman_active": true, "kinetic_energy": "O 82%, P 18%", "motion": "stretches P–O"}, {"frequency_cm-1": 1144, "symmetry": "Ag", "relative_intensity": null, "raman_active": true, "kinetic_energy": "O 73%, P 27%", "motion": "stretches P–O"}, {"frequency_cm-1": 1146, "symmetry": "Au (∥ b)", "relative_intensity": 3, "raman_active": false, "kinetic_energy": "O 71%, P 29%", "motion": "stretches P–O"}, {"frequency_cm-1": 1197, "symmetry": "Bg", "relative_intensity": null, "raman_active": true, "kinetic_energy": "O 56%, P 44%", "motion": "stretches P–O"}, {"frequency_cm-1": 1203, "symmetry": "Bu (⊥ b)", "relative_intensity": 27, "raman_active": false, "kinetic_energy": "O 57%, P 43%", "motion": "stretches P–O"}, {"frequency_cm-1": 1227, "symmetry": "Bu (⊥ b)", "relative_intensity": 47, "raman_active": false, "kinetic_energy": "O 55%, P 45%", "motion": "stretches P–O"}, {"frequency_cm-1": 1228, "symmetry": "Ag", "relative_intensity": null, "raman_active": true, "kinetic_energy": "O 55%, P 45%", "motion": "stretches P–O"}, {"frequency_cm-1": 1231, "symmetry": "Au (∥ b)", "relative_intensity": 45, "raman_active": false, "kinetic_energy": "O 56%, P 44%", "motion": "stretches P–O"}, {"frequency_cm-1": 1242, "symmetry": "Ag", "relative_intensity": null, "raman_active": true, "kinetic_energy": "O 55%, P 45%", "motion": "stretches P–O"}, {"frequency_cm-1": 1248, "symmetry": "Bg", "relative_intensity": null, "raman_active": true, "kinetic_energy": "O 55%, P 45%", "motion": "stretches P–O"}, {"frequency_cm-1": 1280, "symmetry": "Au (∥ b)", "relative_intensity": 8, "raman_active": false, "kinetic_energy": "O 56%, P 44%", "motion": "stretches P–O"}]}, "structure": {"cell": {"a": 9.554, "b": 13.109, "c": 7.804, "beta": 95.32}, "sites": [["Ag", "8f", 0.1652, 0.1564, 0.1791], ["Cu", "4e", 0, 0.6389, 0.25], ["P", "8f", 0.1061, 0.1479, 0.6261], ["P", "8f", 0.1331, 0.4251, 0.1703], ["O", "4e", 0, 0.3757, 0.25], ["O", "4e", 0, 0.9025, 0.25], ["O", "8f", 0.0586, 0.1234, 0.4444], ["O", "8f", 0.1117, 0.4626, 0.6446], ["O", "8f", 0.1298, 0.2579, 0.677], ["O", "8f", 0.165, 0.36, 0.0232], ["O", "8f", 0.2465, 0.0855, 0.673]], "relaxed_in": "r²SCAN", "starting_structure": "a calculated one from the Materials Project"}, "ground_state": {"method": "r²SCAN", "program": "dft", "energy_above_hull_meV_per_atom": 0, "magnetic_order": "ferromagnetic", "kind_of_order_is_decided_in_this_method": false}, "notes_on_the_results": {"notes": ["The Born charges, as means over directions and each element's atoms, are 1.35 for Ag, 2.11 for Cu, 3.79 for P and −1.66 for O. A line's dipole needn't follow from the mean Born charges, since their principal values run from 1.02 to 1.59 for Ag, from 1.67 to 2.74 for Cu and from −3.71 to −0.82 for O.", "The remaining notes are on the crystal's structure and ground state.", "The magnetic order is undecided, since the lowest states are too close to rank with confidence.", "Without a U, the gap in r²SCAN of a compound with moments on an open d shell can be several times too narrow."]}, "run_times": {"this_property": ["r²SCAN finite-difference Γ-point phonons with their ground state, 2 runs (38 atoms, spin-polarised): 35 min (48 k-points) and 2.2 h (192 k-points) on 16 vCPUs (Intel Xeon).", "r²SCAN single point with Berry-phase polarisation, 58 runs (38 atoms, 5×5×5 k-mesh, spin-polarised): 55 s to 7.2 min each on 16 vCPUs, summing to 2.5 h.", "HSE06 single point (38 atoms, 24 k-points, spin-polarised): 93 s on 16 vCPUs (Intel Xeon).", "HSE06 DFPT permittivity and Born charges with their ground state (38 atoms, 24 k-points, further k-points of its own for the field's response, spin-polarised): 21 min on 32 vCPUs (Intel Xeon).", "Together these used 97 vCPU-hours."]}}